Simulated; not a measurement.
{"property": "binding energies and charge levels of a defect pair", "host": "wurtzite ZnO", "formula": "ZnO", "space_group": "P6_3mc", "defect": "Na on a site of Zn next to an interstitial H", "symbol": "Na_Zn–H_i", "method": "The defects' values and the gaps are calculated by DFT, and not measured. The main ones are the hybrid HSE06's, with PBE0's and r²SCAN's beside them where those were obtained. The program is the DFT code, a plane-wave PAW code, at 420 eV, with one mean-value k-point in each supercell. In every functional the cell is held at r²SCAN's lattice, and the host's sites and the distances between them are r²SCAN's. At each charge r²SCAN relaxed many starts in the small cell (sites, bonds made or broken, spins and random moves), and the best of those in the main cell. HSE06 then relaxed the best few at the charges that might be stable, with further starts where a carrier might settle on one atom. PBE0, whose gap is wider, relaxed HSE06's lowest states again. Charged cells have Kumagai and Oba's correction (Phys. Rev. B 89, 195205), by our own code, with the static permittivity. Band edges are the perfect crystal's in the same functional, a hybrid's from a coarse mesh plus r²SCAN's change to a fine one, and they aren't shifted to the measured gap. As a check of the size, r²SCAN's lowest structures were relaxed again in the large cell. There is no spin–orbit coupling, dispersion term or vibrational energy. Each run's spin is collinear and fixed. Open shells with no net spin were tried only on dangling bonds in a covalent crystal, or where some moments had turned over by themselves. Holes on separate anions were mostly tried only with parallel spins, so their net spin is undecided.", "known_error": "Against 60 measured levels of pairs, most of them in Si and none a deep one in an oxide, this method's HSE06 missed by 0.09 eV on average and by at most 0.42, so close levels or spins may be in the wrong order, and 14 of the 60 came out metastable or at or beyond a band's edge. Against 18 measured binding energies HSE06 missed by 0.21 eV on average and by at most 0.74, nearly always binding too strongly. Other functionals' values weren't checked against measurements. Levels in wide-gap oxides and nitrides are probably less sure, since they move with the share of exact exchange. The large cell moved about 95% of r²SCAN's levels and bindings by 0.09 eV or less, though it tends to move a layered host's further. Searching 61 defects again, with three times the random moves, found a lower state in HSE06 for 5 of them, by 0.2 to 0.5 eV, and at 7 of 183 stable charges.", "definitions": "The two parts are nearest neighbours of their kinds of site, and an interstitial lies beside its partner or on an atom beside it. A binding energy is the separate parts' energy less the pair's, so it's positive where they attract. At a fixed charge the parts share it in the cheapest way that their counted states allow, which may leave a hole (h⁺) or an electron (e⁻) to the crystal. At a given Fermi level each has its own stable charge, and electrons come and go at that level. A neutral defect is the lowest of its neutral state and its charged ones with their carriers given to the crystal, at the band's edge or self-trapped. Each charge has the lowest sites, shape and spin that were found for it, so a level may join states on unlike sites. Levels are thermodynamic. Stable charges, structures and unlabelled values are HSE06's. A level at or just beyond an edge is of a localised state, and may lie inside the real gap, above all where HSE06's is too narrow. Another functional's values are for the same charges, from its own valence band, and may lie outside its own gap. They're left out where no such state was obtained in it, or its lowest isn't counted. A state isn't counted if a carrier has over 30% of its weight spread on the far half of the atoms, so shallow, hydrogen-like levels are missing, and such a donor or acceptor shows as charged across the gap. Nor is one in which the host breaks down at an extreme charge, by joining its anions with more holes than the parts bring or by further atoms leaving their sites, though most that have a milder charge's shape do count, as do most pairs with v_O at +2. Such states weren't searched in full. A state's energy is its cell's less the perfect cell's, with its electrons exchanged at the valence band's top and no reservoir for its atoms. Its nearest atoms are in Å from its middle. An atom's moment is the spin in its share of the cell, which can be a neighbour's dangling bond's. A small v is a vacancy.", "notes_with_values_in_HSE06_unless_they_name_another_method": ["Some of these results are doubtful; see the notes after them."], "band_gap_eV": {"HSE06": 2.53, "PBE0": 3.21, "r2SCAN": 1.24}, "binding_energies": {"at_fixed_charge": [{"reaction": "Na_Zn(-1) + H_i(+1) → Na_Zn–H_i(0)", "binding_eV": {"HSE06": 0.98, "PBE0": 0.99, "r2SCAN": 0.96, "r2SCAN_in_the_large_cell": 0.96}}], "by_fermi_level_in_HSE06": [{"fermi_level": "the valence band's top", "reaction": "Na_Zn(-1) + H_i(+1) → Na_Zn–H_i(0)", "binding_eV": {"HSE06": 0.98}}, {"fermi_level": "mid-gap", "reaction": "Na_Zn(-1) + H_i(+1) → Na_Zn–H_i(0)", "binding_eV": {"HSE06": 0.98}}, {"fermi_level": "the conduction band's bottom", "reaction": "Na_Zn(-1) + H_i(+1) → Na_Zn–H_i(0)", "binding_eV": {"HSE06": 0.98}}], "between_neutral_defects_in_HSE06": {"binding_eV": {"HSE06": 3.51}, "with_their_carriers_in_the_crystal": ["Na_Zn(-1)", "H_i(+1)"]}}, "stable_charges_in_HSE06": [0], "charge_transition_levels": [], "parts_alone": {"Na_Zn": {"stable_charges_in_HSE06": [-1], "charge_transition_levels": []}, "H_i": {"stable_charges_in_HSE06": [1], "charge_transition_levels": []}}, "states": [{"method": "HSE06", "charge": 0, "stable_for_fermi_levels_eV": [0.0, 2.53], "net_spin_μB": 0, "structure": "One Na lies on a 4-fold site of Zn, with 4 O at 2.18 to 2.29 Å. One H lies between the sites, with 1 O at 0.97 Å. Those two atoms are 3.25 Å apart.", "energy_eV": {"HSE06": 1816.818}, "of_which_Kumagai_Oba_correction_eV": 0, "nearest_atoms": ["Na -1.34 -0.78 0.48", "H 1.34 0.78 -0.48", "O 0.54 0.32 -0.22", "O -3.20 0.18 -0.13", "Zn 0.11 2.17 0.66", "O -1.45 -2.87 -0.14", "Zn 1.93 -0.99 0.65", "O 1.78 2.89 -0.08", "O 3.39 0.10 -0.08", "O -1.43 -0.83 2.68", "Zn 0.13 0.08 -2.28", "Zn 3.42 1.98 0.57", "Zn 1.77 2.91 -2.07", "Zn 3.41 0.08 -2.08"], "next_state_found": {"method": "HSE06", "higher_by_eV": {"HSE06": 0.19}, "net_spin_μB": 0, "structure": "One Na lies on a 4-fold site of Zn, with 4 O at 2.17 to 2.25 Å. One H lies between the sites, with 1 O at 0.96 Å. Those two atoms are 3.21 Å apart."}}], "search": {"charges_tried": [-2, -1, 0, 1], "r2SCAN_relaxations_in_the_small_cell": 208, "r2SCAN_relaxations_in_the_main_cell": 14, "HSE06_relaxations": 9}, "host_crystal": {"lattice": "relaxed in r²SCAN", "primitive_cell_Å": ["3.2351 0.0000 0.0000", "-1.6176 2.8017 0.0000", "0.0000 0.0000 5.2112"], "atoms_Å": ["Zn 0.0000 1.8678 5.2096", "Zn 1.6176 0.9339 2.6040", "O 0.0000 1.8678 1.9767", "O 1.6176 0.9339 4.5823"], "static_permittivity_in_r2SCAN_xx_yy_zz": [8.8, 8.8, 9.7], "supercells": {"small": {"atoms": 72, "nearest_image_Å": 10}, "main": {"atoms": 140, "nearest_image_Å": 12.4, "matrix": [[2, 4, -1], [1, -3, -1], [-4, -3, -1]], "k_point": [0.23, -0.23, 0.25]}, "large": {"atoms": 280, "nearest_image_Å": 16}}}, "notes_on_the_results": {"notes_with_values_in_HSE06_unless_they_name_another_method": ["Na_Zn(+1) has a state whose carrier is too diffuse for this cell (37% of it is on the far half of the atoms), which isn't counted. As the cell gives it, it would be stable by up to 0.08 eV, so a level near that band may be missing.", "Na_Zn(0) has a state whose carrier is too diffuse for this cell (36% of it is on the far half of the atoms), which isn't counted. As the cell gives it, it would be stable by up to 0.20 eV, so a level near that band may be missing.", "HSE06 localised no hole on Na_Zn, so a deep level is probably missing. Published DFT with a correction for holes (Lany and Zunger, 2009, arXiv:0905.0018) puts the hole on one O, and (0/-1) at 0.79 eV above the valence band. If so, bindings between neutral defects or at a Fermi level under that one may be off by up to that much."]}, "run_times": ["search of many r²SCAN relaxations, four at a time, in the small cell, 7 runs (72 to 73 atoms): 564 to 1,064 s each on 16 vCPUs (AMD EPYC).", "r²SCAN relaxation, in the main cell, 15 runs: 40 to 164 s each on 8 vCPUs (AMD EPYC).", "HSE06 band edges, in the primitive cell (4 atoms): 8 s on 32 vCPUs (AMD EPYC).", "r²SCAN band edges, in the primitive cell, 2 runs (4 atoms): 5 to 10 s each on 32 vCPUs (AMD EPYC).", "HSE06 relaxation, in the main cell, 10 runs: 5 to 32 s each on one H100.", "r²SCAN relaxation, in the large cell: 57 s on 32 vCPUs (AMD EPYC).", "r²SCAN relaxation, in the large cell: 6 s on one H100.", "PBE0 relaxation, in the main cell, 2 runs: 5 s each on one H100.", "PBE0 band edges, in the primitive cell (4 atoms): 7 s on 32 vCPUs (AMD EPYC)."]}